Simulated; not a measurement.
{"formula": "La3As2Te", "space_group": "P-3m1", "property": "phonon-limited electrical resistivity", "method": {"name": "Harmonic phonons and their coupling to the electrons by linear response in r²SCAN, without spin–orbit coupling, and then the Boltzmann equation, whose result our own script scales to the converged plasma energy", "program": "dft", "known_error": "In our tests it gave 0.35 to 1.6 times the measured resistivities of 37 compounds, and typically 0.85 times."}, "notes": ["The mesh of phonons stands for a supercell 11 Å wide. The electrons' smearing of 0.4 eV, with which the phonons were calculated, can hide a weak charge-density wave. For the sums over the Fermi surface, the phonons and their coupling were interpolated onto a much denser mesh.", "The resistivity that is given without an axis is the inverse of the conductivity's mean over directions, the mean free path is a mean too, and the plasma energy a root mean square.", "In our tests on 20 superconductors, λ in r²SCAN was typically 1.5 times the value inferred from experiment."], "structure": {"cell": {"a": 4.409, "c": 10.979}, "sites": [["La", "1a", 0, 0, 0], ["La", "2d", "1/3", "2/3", 0.3095], ["As", "2d", "1/3", "2/3", 0.8377], ["Te", "1b", 0, 0, 0.5]], "relaxed_in": "r²SCAN+rVV10", "starting_structure": "a calculated one from the Open Quantum Materials Database"}, "values": {"resistivity_300K_microohm_cm": 25, "resistivity_by_axis_300K_microohm_cm": {"a": 20, "c": 52}, "resistivity_rise_300K_percent_per_K": 0.35, "resistivity_77K_microohm_cm": 4.4, "resistivity_of_8nm_wire_along_best_of_three_axes_300K_microohm_cm": 51, "current_weighted_mean_free_path_300K_nm": 13, "drude_lifetime_300K_fs": 21, "electronic_thermal_conductivity_by_wiedemann_franz_300K_W_per_m_K": 29, "plasma_energy_eV": 3.0, "plasma_energy_by_axis_eV": {"a": 3.4, "c": 2.0}, "root_mean_square_fermi_speed_1e6_m_per_s": 0.62, "states_of_both_spins_at_fermi_level_per_eV_per_atom": 0.28, "electron_phonon_coupling_lambda": 0.16, "transport_electron_phonon_coupling": 0.2, "phonon_energy_below_which_half_of_the_transport_coupling_lies_meV": 15, "phonon_energy_below_which_half_of_the_resistivity_at_77K_lies_meV": 14}, "ground_state": {"method": "r²SCAN+rVV10", "program": "dft", "energy_above_hull_meV_per_atom": 0, "magnetic_order": "none"}, "notes_on_the_results": {"notes": ["The values aren't for the structure given, but for the one to which it relaxes again in r²SCAN without dispersion forces, where its volume is 1.3% larger.", "In μΩ cm, the resistivity is 1207 times the transport coupling, λ_tr, over the square of the plasma energy in eV, times 0.97 for how fully 300 K excites the phonons, and times 1.00 for the rest: the current favours the states that scatter least, and the bands change within kT of the Fermi level. The rise with temperature and the value at 77 K are by Ziman's formula, which at 77 K lay 10 to 80% above the full Boltzmann equation in our tests.", "The wire is a square one along a, the best of three directions at right angles, whose walls scatter every electron diffusely. Wires in other directions may differ: in our two tests on cubic metals, they gave up to 7% more in NiAl, and about twice as much in ReO₃.", "The mean free path isn't scaled to the converged plasma energy, and its convergence with the mesh for the Fermi surface wasn't checked. With an eighth of the points on the mesh for the Fermi surface, the resistivity comes out 1% lower, and the wire's differs by under 1%. The full mesh's density of states is within 3% of the converged one. The phonons' own mesh wasn't refined. The phonons were calculated directly at none of the wavevectors that would double the primitive cell, so an instability there could be missed."]}, "run_times": {"this_property": ["r²SCAN single point, 2 runs (6 atoms): 8 s (75 k-points) and 25 s (605 k-points) on 4 vCPUs (Intel Xeon).", "r²SCAN relaxation (6 atoms, 243 k-points, 4 steps): 17 s on 4 vCPUs (Intel Xeon).", "r²SCAN DFPT electron–phonon coupling with its ground state, Boltzmann resistivity and Eliashberg equations (6 atoms, 243 k-points, 9-point q-mesh, 4,608-point fine k- and q-mesh): 26 min on 60 vCPUs (Intel Xeon).", "Together these used 26 vCPU-hours."]}}